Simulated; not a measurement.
{"formula": "Am", "space_group": "Fm-3m", "property": "optical response and colour of a metal", "method": {"name": "r²SCAN", "program": "dft", "known_error": "In our tests on 21 metals, its reflectance near 633 nm missed the measured one by 4 percentage points in the median, but by 19 to 28 in copper, TiN and AuAl₂, and in an earlier test by 38 in VN."}, "notes": ["The spectrum is that of independent particles, without local fields or spin–orbit coupling. The free electrons' damping isn't calculated, but taken as 0.1 eV. The transitions between bands are smeared by 0.1 eV, and their lifetimes, which would smooth peaks and dips, are left out.", "A reflectance is a flat surface's at normal incidence, and the colour is that of its mirror reflection in daylight. They and ε are means over polarisations. The film is free-standing and has that mean ε, and the sunlight is AM1.5G. The sphere is far smaller than the wavelength, and a value for a range is a mean over photon energy.", "The lowest plasmon is taken as the first energy at which ε₁ rises through zero with an ε₂ under 2, or under 5 if that zero is sharp. The strongest peak of energy loss can lie far higher.", "The remaining notes are on the crystal's structure and ground state.", "A partly filled 5f shell has several states in r²SCAN, and a calculation can end in one that is up to 0.1 eV per atom above the lowest, with another gap and another ranking of the magnetic orders. In our tests, r²SCAN's volumes for metals with moments on americium ran from 4 to 15% too large. In our tests against measurement, r²SCAN bound trivalent americium too weakly, by about 0.8 eV for each Am atom, and tetravalent by 0.4. So it can make americium divalent where it really isn't.", "The ground state's moments on americium are the spins alone, without the orbital moments that spin–orbit coupling brings. In trivalent americium, the usual kind, the orbital moment cancels the spin, so americium may really have no moment.", "DFT can miss strong correlation in the 5f bands of americium, so the real states at the Fermi level may be quite different.", "r²SCAN can give a metal moments that are too large, or that the real one lacks, and can choose the wrong order."], "caution": "Some of these results are doubtful; see the notes after them.", "values": {"unscreened_plasma_energy_of_free_electrons_eV": 2.48, "polarisation_of_plasmon_and_onset": "in the direction in which the crystal conducts best", "lowest_plasmon_eV": 7.86, "interband_onset_eV": null, "reflectance_percent": {"450 nm": 56, "550 nm": 56, "633 nm": 55, "650 nm": 55}, "permittivity_at_633_nm": {"ε1": -0.47, "ε2": 22}, "interband_ε2": {"0.5 eV": 46, "0.75 eV": 43, "1 eV": 40, "1.25 eV": 33, "1.5 eV": 24, "2 eV": 22, "3 eV": 12, "5 eV": 4.1}, "plasmonic_quality_−ε1/ε2_at_633_nm": 0.02, "colour_CIELAB": {"L*": 80, "a*": -1, "b*": 1, "C*": 1}, "sunlight_absorbed_by_an_opaque_piece_percent": 42, "daylight_through_a_10_nm_film_percent": 22, "width_of_hyperbolic_range_eV": null, "absorption_of_a_small_sphere_in_water_um2_per_um3": {"400 to 700 nm": 17, "700 to 1350 nm": 5.2}, "mean_interband_ε2_from_800_to_2500_nm": 37}, "structure": {"cell": {"a": 5.13}, "sites": [["Am", "4a", 0, 0, 0]], "relaxed_in": "r²SCAN", "starting_structure": "a measured one from the Crystallography Open Database"}, "ground_state": {"method": "r²SCAN", "program": "dft", "energy_above_hull_meV_per_atom": 0, "magnetic_order": "antiferromagnetic"}, "notes_on_the_results": {"notes": ["The free electrons' plasma energy is 2.48 eV (2.6 at 36° from c, 2.6 at 40° from a and 2.1 at 55° from b). The plasmon is given for light polarised in the direction in which the crystal conducts best. That polarisation's ε₁ first rises through zero at 0.60 eV, but with an ε₂ of 45 that is too damped to count as a plasmon. The lowest zero that is sharp, or has little loss, is the plasmon at 7.86 eV.", "For light polarised in the direction in which the crystal conducts best, the ε₂ of the transitions between bands is already over 1 at 0.3 eV, the lowest energy that is looked at, so no onset is given. A clear window, in which it stays under 1 just above the plasmon, is looked for only where the plasmon lies under 5 eV.", "The absorption of a small sphere of it in water has no strong, clear peak between 0.5 and 5 eV, but rises to 128 μm² per μm³ by 5 eV. The sphere's plasmon needs ε₁ near −3.5 and a small ε₂.", "From 1.58 eV to 1.94 eV, ε₁ is negative for one polarisation and positive for another, and that is the widest of several such stretches. But to count as hyperbolic it has to be larger in size than ε₂ in both, and no such range is 0.05 eV wide. Within that stretch it comes nearest at 1.76 eV, where ε is −2.6 + 22i at 55° from b and 2.3 + 22i at 45° from c.", "These are the figures of the magnetic order that is given, and can change much with that order. The plasma energy and colour can be far off if the moments are false. Correlation, which makes the electrons of a narrow f band heavier, is left out, so the real plasma energies are probably lower. Its magnetic order, with its orbitals, has less symmetry than the structure, and so adds to any difference between polarisations. Domains, or warmth, would average that part out. r²SCAN misplaces the f levels of Am, so the transitions from or to them are unreliable.", "The order of its spins splits polarisations that the structure makes alike, so its contrast between polarisations and any hyperbolic range may owe something to that order, and aren't given as values.", "The remaining notes are on the crystal's structure and ground state.", "Its volume ends 15% larger than in the measured structure from which it began, which is beyond the usual error.", "A non-collinear magnetic order, of which none was calculated, is likely to be lower.", "In its magnetic order, a distortion strains the crystal by up to 0.2% and shifts atoms by up to 0.02 Å, which is averaged out in the structure that is given.", "Spin–orbit coupling takes the ground state's density of states at the Fermi level from 1.01 to 1.68 per eV per atom. So large a change may come from a sharp peak, and is then unreliable."]}, "run_times": {"this_property": ["r²SCAN single point with independent-particle optics (4 atoms, 2,000 k-points, 85 empty bands, spin-polarised): 19 min on 16 vCPUs (AMD EPYC)."]}}